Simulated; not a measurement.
{"title": "Sb(CH₃)₃(g) → Sb(CH₃)₂* + CH₃*, at two bonded surface atoms (bare Al and bare Sb) on AlSb(110)", "sort": "dissociative adsorption", "process": "epitaxy on AlSb from the vapour, or its doping, pretreatment or contamination", "equation": "Sb(CH₃)₃(g) → Sb(CH₃)₂* + CH₃*", "surface": "AlSb(110): unreconstructed, and the face of cleavage rather than the usual one of growth. It is clean. The site is two bonded surface atoms (Al and Sb), which are bare. In the equation, * marks a group on the surface.", "molecules": ["trimethylantimony"], "series": [{"series": "dissociative adsorption, as the crystal changes (reaction: Sb(CH₃)₃(g) → Sb(CH₃)₂* + CH₃*; face: (110); cover of the other sites: none; site: two bonded surface atoms)", "what_changes": "the crystal", "here": "AlSb, at two bonded surface atoms (bare Al and bare Sb)"}, {"series": "dissociative adsorption, as the reaction changes (crystal: AlSb; face: (110); cover of the other sites: none; at two bonded surface atoms (bare Al and bare Sb))", "what_changes": "the reaction", "here": "Sb(CH₃)₃(g) → Sb(CH₃)₂* + CH₃*"}], "method": {"slab": "The slab has 5 atomic layers, and was built at the bulk's r²SCAN+rVV10 lattice constants. Its lowest layer is held, as is the underside's ending of H. The top's reconstruction and cover were chosen, and weren't tested against others. For this record DFT relaxed all but the 24 held atoms of the slab's 72 (Al₃₀Sb₃₀H₁₂), in a periodic cell of 13.06 by 12.32 Å at 90° (1.61 nm²) that is 27.5 Å high.", "dft": "Plane-wave PAW DFT in our DFT code, with a cutoff of 510 eV (around which the plane waves fade out), a 2×2 mesh of k-points shifted from Γ by 0.5 and 0.5 of a step, Gaussian smearing of 0.02 eV and a dipole correction. Each gas is one molecule in a box, at the same cutoff. Structures were converged on r²SCAN+rVV10's own forces, to 0.03 eV/Å unless a doubt says otherwise, by our optimiser, in which a learned potential only chooses the next point. Each energy is then a single point with a search for lower electronic states, magnetic ones included. The values in HSE06-D3(BJ), rev-vdW-DF2 and RPBE are such single points on r²SCAN+rVV10's structures, and not those methods' own minima or saddles. RPBE has no dispersion term, so can put a state that dispersion binds, as it does a large adsorbed molecule, far too high.", "search": "Paths were searched with the potential PET-MAD (PET-MAD-S 1.6, learned from r²SCAN without spin), with D3(BJ) added. From 2 choices of reacting atoms it relaxed 104 poses with the bonds half made, tried to climb from 17 of them to saddles, and drove the bonds from 10 other starts, and found 14 paths, repeats included. The choices were of these sorts: Sb(CH₃)₂ goes to the Al atom and CH₃ to the Sb atom; Sb(CH₃)₂ goes to the Sb atom and CH₃ to the Al atom. 2 of the lowest paths were then tried in DFT. The record gives one that runs downhill from the gas if there is one, and otherwise the lowest, preferring those without side reactions. Each saddle has a negative curvature in DFT, and was followed down on both sides. A lower path, or another reaction altogether, may exist. Any barrier between the gas and the path's start wasn't searched for in DFT.", "zero_point_terms": "They are harmonic, from the vibrations of 19 atoms at and around the reacting bonds, with all the others held. Each is for r²SCAN+rVV10's own states, and needn't suit a method whose value is between others.", "warnings": "The optimiser's points go through the program's interface for dynamics, which can warn of a trajectory's energy whenever the search jumps to an unrelated structure. A real change of electronic state at a given structure shows against its single point, and is then listed as a doubt."}, "known_errors": ["This sort of step missed our check against measurements. Against 3 measured activation energies of hydrides' and HCl's sticking on Si(001) and Ge(001), with zero-point terms added and the lowest of our mechanisms for each, r²SCAN+rVV10 was off by 0.33 eV on average (98% of their mean size), and too low in each. On the same structures the error was 0.26 eV (77%) in HSE06-D3(BJ), 0.21 eV (62%) in rev-vdW-DF2, 0.19 eV (57%) in RPBE. An apparent activation energy of sticking is only a rough measure of the saddle's energy from the gas.", "In 94 random steps of this kind, a second search with two to four times the tries found a path more than 0.1 eV lower, or one with no barrier, in 6, where barriers averaged 1.0 eV. Six slower ones hadn't ended, and neither search can find a mechanism that wasn't among its routes.", "On our structures, mostly of non-metals, VASP's single points repeated 133 of r²SCAN+rVV10's barriers to 0.008 eV on average (1% of their mean size), and 159 reaction energies to 0.012 eV (1%). A finer k-mesh moved such values by under 0.01 eV on average (under 1%), and by 0.17 eV at most.", "Energies are electronic ones, extrapolated to no smearing, with no zero-point, thermal or entropy terms and no spin–orbit coupling. They hold for this slab and coverage, and the slab's size wasn't varied for this case."], "doubts": ["Some of these results are doubtful; see the notes after them."], "reacting_bonds": {"site_and_mechanism": "Sb(CH₃)₂ goes to the Sb atom and CH₃ to the Al atom", "bonds_to_form": ["Sb73–Sb4", "C74–Al8"], "bonds_to_break": ["Sb73–C74"]}, "outcome": "One saddle was found on the path.", "values": [{"quantity": "barrier", "definition": "The energy of the saddle less that of the adsorbed complex. The path itself starts 0.85 eV above the latter, and no barrier between those two was calculated.", "eV": {"r²SCAN+rVV10": 1.72, "HSE06-D3(BJ)": 1.84, "rev-vdW-DF2": 1.56, "RPBE": 1.6}, "agreement": "The slab's 3 methods with dispersion span 0.28 eV, or 16% of r²SCAN+rVV10's value.", "zero_point_term_to_add_eV": {"r²SCAN+rVV10": -0.08}}, {"quantity": "saddle's energy from the gas", "definition": "The energy of the saddle less that of the reactants apart. It's negative where the saddle lies below the gas's level.", "eV": {"r²SCAN+rVV10": 0.51, "HSE06-D3(BJ)": 0.33, "rev-vdW-DF2": 0.55, "RPBE": 1.28}, "agreement": "The slab's 3 methods with dispersion agree on the sign, and span 0.22 eV, or 43% of r²SCAN+rVV10's value. RPBE, without dispersion, has the same sign as r²SCAN+rVV10.", "zero_point_term_to_add_eV": {"r²SCAN+rVV10": -0.02}}, {"quantity": "reverse barrier", "definition": "The energy of the saddle less that of the path's end.", "eV": {"r²SCAN+rVV10": 2.18, "HSE06-D3(BJ)": 2.37, "rev-vdW-DF2": 2.04, "RPBE": 1.94}, "agreement": "The slab's 3 methods with dispersion span 0.33 eV, or 15% of r²SCAN+rVV10's value.", "zero_point_term_to_add_eV": {"r²SCAN+rVV10": -0.04}}, {"quantity": "adsorption energy", "definition": "The energy of the adsorbed complex less that of the reactants apart. It's negative where the gas binds, before it reacts. Only places near the reacting sites were searched.", "eV": {"r²SCAN+rVV10": -1.21, "HSE06-D3(BJ)": -1.5, "rev-vdW-DF2": -1.01, "RPBE": -0.32}, "agreement": "The slab's 3 methods with dispersion agree on the sign, and span 0.49 eV, or 40% of r²SCAN+rVV10's value. RPBE, without dispersion, has the same sign as r²SCAN+rVV10.", "zero_point_term_to_add_eV": {"r²SCAN+rVV10": 0.06}}, {"quantity": "reaction energy", "definition": "The energy of the path's end less that of the reactants apart. It's negative where the step releases energy. The product is the minimum in which this path ends, and may not be the lowest.", "eV": {"r²SCAN+rVV10": -1.67, "HSE06-D3(BJ)": -2.03, "rev-vdW-DF2": -1.49, "RPBE": -0.66}, "agreement": "The slab's 3 methods with dispersion agree on the sign, and span 0.54 eV, or 32% of r²SCAN+rVV10's value. RPBE, without dispersion, has the same sign as r²SCAN+rVV10.", "zero_point_term_to_add_eV": {"r²SCAN+rVV10": 0.02}}], "rate_constants": {"about": "log₁₀ of rates in s⁻¹ over one saddle at one site, by harmonic transition-state theory. Each takes its method's energies, and r²SCAN+rVV10's quantum vibrations of the atoms that the zero-point terms cover, with those under 50 cm⁻¹ raised to that. The spread is that of the methods with dispersion. It isn't the whole error, since tunnelling, other paths, anharmonic motion and the other atoms' entropy are left out. None is given where a barrier is too low for the theory, or from a molecule that the method binds by under 3kT. They haven't been checked against measurements, and aren't rates of growth or etching.", "tables": [{"of": "From the gas over the saddle. It's for a free site and an ideal gas at 1 Torr, and holds while adsorbed molecules mostly desorb again. None is given where they would mostly fill the site.", "rates": [{"celsius": 400, "log10_per_second": {"r²SCAN+rVV10": -2.8, "HSE06-D3(BJ)": -1.5, "rev-vdW-DF2": -3.1, "RPBE": -8.6}, "spread_in_decades": 1.6}, {"celsius": 550, "log10_per_second": {"r²SCAN+rVV10": -2.0, "HSE06-D3(BJ)": -0.9, "rev-vdW-DF2": -2.2, "RPBE": -6.7}, "spread_in_decades": 1.3}, {"celsius": 700, "log10_per_second": {"r²SCAN+rVV10": -1.4, "HSE06-D3(BJ)": -0.5, "rev-vdW-DF2": -1.6, "RPBE": -5.4}, "spread_in_decades": 1.1}]}, {"of": "From the adsorbed complex over the saddle. The molecule can desorb instead, so this doesn't rank gases by how readily they react.", "rates": [{"celsius": 400, "log10_per_second": {"r²SCAN+rVV10": 1.2, "HSE06-D3(BJ)": 0.3, "rev-vdW-DF2": 2.4, "RPBE": 2.1}, "spread_in_decades": 2.1}, {"celsius": 550, "log10_per_second": {"r²SCAN+rVV10": 3.5, "HSE06-D3(BJ)": 2.8, "rev-vdW-DF2": 4.5, "RPBE": 4.3}, "spread_in_decades": 1.7}, {"celsius": 700, "log10_per_second": {"r²SCAN+rVV10": 5.1, "HSE06-D3(BJ)": 4.5, "rev-vdW-DF2": 5.9, "RPBE": 5.7}, "spread_in_decades": 1.4}]}, {"of": "Backwards from the path's end over the saddle.", "rates": [{"celsius": 400, "log10_per_second": {"r²SCAN+rVV10": -2.9, "HSE06-D3(BJ)": -4.3, "rev-vdW-DF2": -1.8, "RPBE": -1.1}, "spread_in_decades": 2.5}, {"celsius": 550, "log10_per_second": {"r²SCAN+rVV10": 0.1, "HSE06-D3(BJ)": -1.0, "rev-vdW-DF2": 0.9, "RPBE": 1.6}, "spread_in_decades": 1.9}, {"celsius": 700, "log10_per_second": {"r²SCAN+rVV10": 2.1, "HSE06-D3(BJ)": 1.2, "rev-vdW-DF2": 2.9, "RPBE": 3.4}, "spread_in_decades": 1.7}]}]}, "states": {"about": "All of these are r²SCAN+rVV10's, unless a key names another method. An atom's number is its place in the cell, and a bonded neighbour is any atom within about 1.3 times the sum of the covalent radii, which at a saddle can be a mere contact. Energies count from the surface before the step, with any arriving gas far away. An imaginary wavenumber is from DFT's curvature along a direction that the optimiser's model gave, so its size is a lower limit. A slab's gap and edges are those of the whole thin slab at its k-points, surface states and underside included, so they aren't the material's own. Those points omit Γ, so they can overstate even the slab's gap, and serve only to compare states. Where a molecule has no bound empty level, its LUMO is a state of its box. The dipole is the whole cell's, and is positive where its positive end is on top.", "in_order": [{"state": "the surface before the step", "is": "a minimum", "bonded_neighbours_Å": {"Sb4": "Al7 2.64, Al8 2.64, Al16 2.68", "Al8": "Sb20 2.63, Sb5 2.64, Sb4 2.64"}, "bader_charges_e": {"Sb4": -1.59, "Al8": 1.65}, "gap_eV": {"r²SCAN+rVV10": 1.44, "HSE06-D3(BJ)": 1.76}, "band_edges_from_the_vacuum_eV": {"r²SCAN+rVV10": {"highest_filled": -5.35, "lowest_empty": -3.91}, "HSE06-D3(BJ)": {"highest_filled": -5.51, "lowest_empty": -3.74}}, "dipole_e_Å": 0.14}, {"state": "the arriving gas", "is": "a molecule of SbC₃H₉", "lengths_Å": {"Sb73–C74": 2.16}, "bonded_neighbours_Å": {"Sb73": "C82 2.16, C78 2.16, C74 2.16", "C74": "H77 1.09, H75 1.09, H76 1.09, Sb73 2.16"}, "bader_charges_e": {"Sb73": 1.08, "C74": -0.37}, "homo_lumo_gap_eV": {"r²SCAN+rVV10": 5.38, "HSE06-D3(BJ)": 5.57}}, {"state": "the adsorbed complex", "is": "a minimum off the path, the lowest that was found with the gas whole, which may lie at another site", "energy_eV": -1.21, "lengths_Å": {"Sb73–C74": 2.14, "Sb73–Al8": 2.76, "Sb73–Sb4": 3.83}, "bonded_neighbours_Å": {"Sb4": "Al7 2.63, Al16 2.65, Al8 2.69", "Al8": "Sb20 2.65, Sb5 2.68, Sb4 2.69, Sb73 2.76", "Sb73": "C82 2.14, C74 2.14, C78 2.14, Al8 2.76", "C74": "H77 1.09, H75 1.09, H76 1.09, Sb73 2.14"}, "bader_charges_e": {"Sb4": -1.62, "Al8": 1.74, "Sb73": 0.91, "C74": -0.39, "sum over the atoms from the gas": 0.0}, "gap_eV": {"r²SCAN+rVV10": 1.48, "HSE06-D3(BJ)": 1.81}, "dipole_e_Å": 0.76, "other_bonds_since_the_reactants": "Al8–Sb73 formed"}, {"state": "the path's start", "is": "a minimum", "energy_eV": -0.36, "lengths_Å": {"Sb73–Sb4": 4.25, "C74–Al8": 3.05, "Sb73–C74": 2.17}}, {"state": "the saddle", "is": "a saddle", "energy_eV": 0.51, "lengths_Å": {"Sb73–Sb4": 3.42, "C74–Al8": 2.04, "Sb73–C74": 2.96}, "angles_deg": {"C74–Sb73–Sb4": 73, "Sb73–C74–Al8": 77}, "imaginary_wavenumber_per_cm": 127, "bonded_neighbours_Å": {"Sb4": "Al7 2.62, Al16 2.65, Al8 2.69, Sb73 3.42", "Al8": "C74 2.04, Sb20 2.68, Sb4 2.69, Sb5 2.69, Sb73 3.19", "Sb73": "C82 2.17, C78 2.17, Al8 3.19, Sb4 3.42, Sb5 3.44", "C74": "H75 1.08, H76 1.10, H77 1.10, Al8 2.04"}, "bader_charges_e": {"Sb4": -1.64, "Al8": 1.96, "Sb73": 1.09, "C74": -0.74, "sum over the atoms from the gas": -0.28}, "gap_eV": {"r²SCAN+rVV10": 0.63, "HSE06-D3(BJ)": 0.94}, "dipole_e_Å": 0.81, "other_bonds_since_the_reactants": "Sb5–Sb73 formed"}, {"state": "the path's end", "is": "a minimum", "energy_eV": -1.67, "lengths_Å": {"Sb73–Sb4": 2.87, "C74–Al8": 1.96, "Sb73–C74": 5.74}, "bonded_neighbours_Å": {"Sb4": "Al7 2.65, Al16 2.69, Al8 2.87, Sb73 2.87", "Al8": "C74 1.96, Sb5 2.67, Sb20 2.71, Sb4 2.87", "Sb73": "C82 2.16, C78 2.16, Sb4 2.87, Al1 3.00", "C74": "H77 1.09, H75 1.09, H76 1.09, Al8 1.96"}, "bader_charges_e": {"Sb4": -1.25, "Al8": 1.98, "Sb73": 0.63, "C74": -0.75, "sum over the atoms from the gas": -0.72}, "gap_eV": {"r²SCAN+rVV10": 1.47, "HSE06-D3(BJ)": 1.81}, "dipole_e_Å": 0.57, "other_bonds_since_the_reactants": "Al1–Sb73 formed"}]}, "structures": {"about": "Positions in Å of the reacting groups and the atoms that hold them, with the vacuum along +z. The slab is periodic in its plane, so two bonded atoms may be printed a cell apart. The minima and saddles are r²SCAN+rVV10's.", "the path's start": "Al1 0.00 -0.54 15.58; Sb4 2.18 4.32 16.37; Sb5 6.54 4.32 16.37; Al7 0.00 5.60 15.58; Al8 4.36 5.64 15.64; Al16 2.17 3.04 14.01; Sb20 4.36 7.63 13.92; Sb73 4.34 5.92 19.65; C74 4.36 7.44 18.10; H75 4.35 8.44 18.55; H76 5.27 7.37 17.49; H77 3.47 7.37 17.47; C78 5.89 6.92 20.79; H79 5.96 6.48 21.78; H80 6.85 6.80 20.28; H81 5.65 7.98 20.87; C82 2.70 6.87 20.70; H83 2.60 6.44 21.70; H84 2.90 7.94 20.78; H85 1.78 6.71 20.15", "the saddle": "Al1 -0.01 -0.54 15.57; Sb4 2.17 4.37 16.25; Sb5 6.54 4.37 16.26; Al7 -0.03 5.64 15.59; Al8 4.35 5.92 16.05; Al16 2.18 3.01 13.98; Sb20 4.36 7.60 13.96; Sb73 4.33 4.49 18.90; C74 4.34 7.18 17.66; H75 4.32 7.07 18.73; H76 5.24 7.76 17.43; H77 3.45 7.77 17.40; C78 5.94 5.42 20.02; H79 5.66 5.38 21.08; H80 6.84 4.84 19.85; H81 6.11 6.46 19.74; C82 2.71 5.40 20.01; H83 2.98 5.37 21.07; H84 2.53 6.44 19.73; H85 1.81 4.82 19.83", "the path's end": "Al1 0.17 -0.15 15.85; Sb4 2.09 4.45 16.01; Sb5 6.50 4.25 16.40; Al7 -0.23 5.63 15.54; Al8 4.49 6.00 16.27; Al16 2.16 2.97 13.76; Sb20 4.33 7.53 14.04; Sb73 1.26 2.12 17.46; C74 4.20 7.03 17.91; H75 4.19 6.38 18.78; H76 5.01 7.75 18.05; H77 3.27 7.59 17.88; C78 3.19 1.64 18.31; H79 3.13 0.67 18.81; H80 3.94 1.61 17.52; H81 3.45 2.42 19.02; C82 0.42 2.92 19.28; H83 0.36 2.11 20.00; H84 1.08 3.71 19.65; H85 -0.57 3.32 19.08"}, "notes_on_the_results": {"doubts": ["The path's start lies 0.85 eV above the adsorbed complex. No path up to it was converged, so a higher saddle may lie there. Or a much easier way may start from that complex."]}, "run_times": ["relaxations with the learned potential PET-MAD and D3(BJ) (72 atoms): 22 s on 8 vCPUs (AMD EPYC).", "search for the step's paths with the learned potential PET-MAD and D3(BJ) (85 atoms): 3,091 s on 16 vCPUs (AMD EPYC).", "r²SCAN+rVV10 relaxation in our DFT code, with the learned potential PET-MAD choosing the steps, 3 runs (72 to 85 atoms): 45 to 421 s each on 16 vCPUs (AMD EPYC, Intel Xeon).", "r²SCAN+rVV10 single point in our DFT code, with a search for lower electronic states, 6 runs (72 to 85 atoms): 95 to 462 s each on 16 vCPUs (AMD EPYC, Intel Xeon).", "r²SCAN+rVV10 relaxation of a molecule in our DFT code, with the learned potential PET-MAD choosing the steps (13 atoms): 42 s on 8 vCPUs (AMD EPYC).", "r²SCAN+rVV10 single point of a molecule in our DFT code, with a search for lower electronic states (13 atoms): 45 s on 8 vCPUs (AMD EPYC).", "r²SCAN+rVV10 search for saddles and their ends in our DFT code, with the learned potential PET-MAD choosing the steps (85 atoms): 2,431 s on 16 vCPUs (Intel Xeon).", "rev-vdW-DF2 single point of a molecule in our DFT code, with a search for lower electronic states (13 atoms): 38 s on 8 vCPUs (Intel Xeon).", "RPBE single point of a molecule in our DFT code, with a search for lower electronic states (13 atoms): 15 s on 8 vCPUs (Intel Xeon).", "HSE06-D3(BJ) single point of a molecule in our DFT code, with a search for lower electronic states (13 atoms): 32 s on 8 vCPUs (Intel Xeon).", "rev-vdW-DF2 single point in our DFT code, with a search for lower electronic states (72 atoms): 94 s on 16 vCPUs (AMD EPYC).", "RPBE single point in our DFT code, with a search for lower electronic states (72 atoms): 68 s on 16 vCPUs (Intel Xeon).", "HSE06-D3(BJ) single point in our DFT code, with a search for lower electronic states (72 atoms): 21 s on one H100.", "rev-vdW-DF2 single points on 3 structures in our DFT code, with a search for lower electronic states (85 atoms): 304 s on 16 vCPUs (AMD EPYC).", "RPBE single points on 3 structures in our DFT code, with a search for lower electronic states (85 atoms): 236 s on 16 vCPUs (Intel Xeon).", "HSE06-D3(BJ) single points on 3 structures in our DFT code, with a search for lower electronic states (85 atoms): 96 s on one H100.", "r²SCAN+rVV10 force constants by finite differences in our DFT code, 4 runs (72 to 85 atoms): 1,170 to 4,852 s each on 16 vCPUs (AMD EPYC, Intel Xeon).", "r²SCAN+rVV10 force constants by finite differences in our DFT code (13 atoms): 447 s on 8 vCPUs (AMD EPYC 9755)."]}